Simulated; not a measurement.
{"formula": "Lu2Mo3O12", "space_group": "Pbcn", "property": "doping limits", "method": {"name": "r²SCAN supercells of the charged native defects, at one k-point, corrected for their size, and set against HSE06's band edges", "program": "VASP 6.6.1, with our DFT code for the band edges and the permittivity, and pydefect 0.10.1 for the correction", "known_error": "Where two crystals' limits differed by 0.75 eV or more, the one with the lower value had reached the higher measured carrier density in 26 of 26 p-type pairs, mostly against three oxides, and 36 of 47 n-type ones, and in wide gaps the limits can be too hopeful by 0.7 eV or more."}, "notes": ["The limits are from vacancies of Lu, Mo and O; the vacancy of a whole MoO₄ ion; interstitial Lu, Mo and O; the antisites O on Lu, O on Mo, Lu on O, Mo on O, Mo on Lu and Lu on Mo. Of the sites of O, only three were calculated. Net charges are in brackets, with any spin. With its electrons paired, each is taken at its usual charges, or, if it has none, at growing charges of both signs, up to one that is too great for it, and beyond 4 only as far as its ions' full charges lead. Unpaired electrons are tried where one of those states has a level for them. A listed state needn't be the defect's stable one anywhere in the gap, and at a high charge may include carriers that the host traps beside it. No molecular ion was calculated as an interstitial. The supercell has 68 atoms, and its images lie 9.9 Å apart. There, at one mean-value k-point, away from Γ, VASP relaxed 118 defect structures with PBEsol, and then, with r²SCAN, each defect's best at each charge that it held. A relaxation stops, often at its first step in the second functional, once it is predicted to gain under 4 meV more in the first or 8 meV in the second, and that gain is counted. One that runs out of steps may have up to 50 meV left. The size correction (after Kumagai and Oba) uses a static permittivity of 6.7 to 7.3 by axis.", "A limit is the Fermi level at which the first of these native defects costs nothing, and says nothing of whether a dopant dissolves or is shallow.", "Aligned by the mean electrostatic potential, HSE06's valence-band top lies 0.72 eV below r²SCAN's, and its conduction-band bottom 0.37 eV above r²SCAN's, whose gap is 4.39 eV with the supercell's settings. HSE06 can make a gap this wide too narrow, and both limits too hopeful. In our tests the limits were up to 0.7 eV too hopeful in main-group oxides and nitrides, and the gaps fell shortest in salts, while those of titanates and a tantalate were about right. The chemical potentials are bounded by the crystal's competing phases, calculated in our DFT code with r²SCAN at 0 K, and by O₂ at 1000 K and 1 bar, with free energies from CODATA and the NIST-JANAF tables. Any lower form of its own formula is ignored.", "The remaining notes are on the crystal's structure and ground state.", "In a wide-gap oxide of Ti, V, Nb, Ta, Mo or W, the gap in r²SCAN is typically 0 to 15% below the measured edge of absorption, by our tests."], "structure": {"cell": {"a": 13.753, "b": 9.877, "c": 9.982}, "sites": [["Lu", "8d", 0.1183, 0.2492, 0.0338], ["Mo", "4c", 0, 0.974, 0.25], ["Mo", "8d", 0.1439, 0.3939, 0.383], ["O", "8d", 0.0312, 0.3221, 0.4268], ["O", "8d", 0.0602, 0.1286, 0.8682], ["O", "8d", 0.0858, 0.0778, 0.1684], ["O", "8d", 0.1399, 0.4298, 0.9102], ["O", "8d", 0.1668, 0.3616, 0.2122], ["O", "8d", 0.2364, 0.3216, 0.4826]], "relaxed_in": "r²SCAN", "starting_structure": "a calculated one from the Materials Project"}, "values": {"host_band_gap_eV": 5.49, "p_type_limit_above_valence_band_eV": 1.71, "n_type_limit_below_conduction_band_eV": null, "growth_for_these_limits": "the best for each doping"}, "ground_state": {"method": "r²SCAN", "program": "our DFT code", "energy_above_hull_meV_per_atom": 0, "magnetic_order": "none"}, "notes_on_the_results": {"notes": ["p-type limit: 1.71 eV, counted from the valence-band top into the gap. With the Fermi level there, Mo on Lu (3+), interstitial Lu (3+) and Mo on Lu (2+, spin 1/2) cost nothing. This is in the growth that favours p-type doping most, with chemical potentials, counted from the elements at 0 K, of −8.61 eV for Lu, −5.18 eV for Mo and −1.10 eV for O, in equilibrium with O₂ gas at 1000 K and 1 bar.", "In that growth, with the Fermi level at the valence-band top, the formation energies, in the order in which the donors would pin it, are −5.14 eV for Mo on Lu (3+), −5.14 eV for interstitial Lu (3+), −3.42 eV for Mo on Lu (2+, spin 1/2), −3.12 eV for the O vacancy (2+), −2.62 eV for the MoO₄ vacancy (2+), −1.80 eV for interstitial Lu (2+, spin 1/2), −3.58 eV for interstitial Mo (5+, spin 1/2), −3.02 eV for interstitial Mo (6+), −1.20 eV for Lu on O (3+), −0.55 eV for Mo on O (5+, spin 1/2), −0.14 eV for Mo on O (4+, spin 1), 0.34 eV for the O vacancy (+, spin 1/2), 1.52 eV for Mo on O (3+, spin 3/2), 2.10 eV for Lu on O (2+, spin 1/2), 4.87 eV for O on Mo (3+, spin 1/2), 6.64 eV for O on Mo (4+), 4.21 eV for Mo on O (2+, spin 1), 5.92 eV for O on Mo (2+), 5.43 eV for O on Mo (+, spin 3/2), 6.13 eV for Lu on O (+, spin 1), 7.67 eV for Mo on O (+, spin 1/2) and 7.84 eV for O on Lu (+). Where a defect costs more at a greater charge, by these energies it never takes that charge with the Fermi level in the gap. For a lower form of O on Lu (+), O on Lu (3+), a lower form of O on Mo (4+), Lu on O (5+), Lu on O (4+), a lower form of Mo on O (4+, spin 1), Mo on O (6+) and Mo on O (8+) there is only a rough estimate from PBEsol, by which each would pin the Fermi level later. Mo on Lu (3+) has 6 O at 1.86 to 1.95 Å, where Lu had 6 O at 2.18 to 2.21 Å.", "n-type limit: not settled, since a calculation gave no energy for interstitial O (2−) and Lu on Mo (3−), which might pin first. The structures that did settle put it at −0.05 eV or more, counted from the conduction-band bottom into the gap. Only with the Fermi level at that value would the Lu vacancy (3−) cost nothing. This is with chemical potentials, counted from the elements at 0 K, of −6.23 eV for Lu, −1.49 eV for Mo and −2.42 eV for O, in equilibrium with solid Lu₂MoO₆ from the Materials Project and solid MoO₂ from the Materials Project.", "In that growth, with the Fermi level at the conduction-band bottom, the formation energies, in the order in which the acceptors would pin it, are 0.16 eV for the Lu vacancy (3−), 4.85 eV for O on Lu (3−), 3.52 eV for the Lu vacancy (2−, spin 1/2), 11.24 eV for the Mo vacancy (6−), 10.34 eV for the Mo vacancy (5−, spin 1/2), 7.68 eV for Lu on O (3−), 5.52 eV for O on Lu (2−, spin 1/2), 6.86 eV for Mo on O (2−), 11.55 eV for O on Mo (2−), 6.34 eV for Lu on O (−, spin 2), 6.55 eV for Mo on O (−, spin 1/2), 9.01 eV for O on Lu (−) and 13.59 eV for O on Mo (−, spin 1/2). Where a defect costs more at a greater charge, by these energies it never takes that charge with the Fermi level in the gap. For a lower form of the Mo vacancy (6−), O on Mo (4−) and O on Mo (3−) there is only a rough estimate from PBEsol, by which each would pin the Fermi level later. Around the Lu vacancy (3−), its 6 nearest O (at first 2.18 to 2.21 Å away) move by 0.2 to 0.4 Å outwards.", "The Mo vacancy (7−), O on Lu (5−), O on Mo (6−), O on Mo (5−), Lu on O (2−), Mo on O (4−) and Mo on O (3−) are left out, since each doesn't hold that charge here, and gives electrons to the conduction band or to distant atoms. Whether a defect holds a charge was tested only in PBEsol or r²SCAN, so a state that is left out might be held with the Fermi level between r²SCAN's band edge and HSE06's. One of the runs for each of O on Lu (+), O on Mo (2+) and O on Lu (5−) gave no usable energy, so a cheaper form may have been missed. A hole or an electron in a wide orbital that is made of a band's own states is taken to move with that band's edge from r²SCAN to HSE06. The formation energies above include that change, which is 1.44 eV for O on Mo (4+)."]}, "run_times": {"this_property": ["Our DFT code, r²SCAN single point (68 atoms, 8 k-points): 43 s on 4 vCPUs (Intel Xeon 6975P-C).", "Our DFT code, HSE06 single point with band energies (68 atoms, 4 k-points, bands at 4 k-points): 17 min on 32 vCPUs (AMD EPYC).", "Our DFT code, r²SCAN single point with band energies (68 atoms, 3×3×3 k-mesh, bands at 4 k-points): 2.1 min on 4 vCPUs (Intel Xeon Platinum 8259CL).", "Our DFT code, r²SCAN DFPT Γ-point phonons, permittivity and Born charges with their ground state (68 atoms, 8 k-points, further k-points of its own for the field's response): 8.0 min on 16 vCPUs (AMD EPYC).", "pydefect, finite-size charge corrections, 157 runs: 2 to 4 s each on 4 vCPUs, summing to 7.9 min.", "Its runs, timed or not, include those on the perfect crystal, and any on an element, but not those behind its hull of competing phases."]}}